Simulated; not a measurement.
{"formula": "YPt9In2", "space_group": "P4/mmm", "property": "relaxed structure and formation energy", "method": {"name": "r²SCAN", "program": "our DFT code", "known_error": "On alloys and other crystals with few anions or none in our tests, it missed measured formation enthalpies by 0.05 eV per atom and volumes by 1.5% on average. Its competing phases and elements may have used any of our builds. Put on one zero, their energies agreed within 0.13 meV per atom in nine of ten, but about one magnetic run in fifty ended in another state."}, "notes": ["A learned potential took the relaxation's first steps, and DFT finished it. No distortion of lower symmetry was looked for, except any that an order of spins or orbitals brings, so the crystal may be unstable against one.", "The values with spin–orbit coupling rest on a further run, with no atom moved. All the others leave it out. In our tests on six compounds, our DFT code and VASP differed by 0.01 eV per atom on average in the coupling's effect on the formation energy.", "The hull is built from a list of measured and predicted phases of these elements, in the same method. Most of those were relaxed by a learned potential and then loosely by DFT, which in a few left the potential's cell as it was.", "In our tests the cohesive energies of 22 transition metals missed by 0.4 eV per atom on average, and a compound carries its elements' errors in proportion.", "The states at the Fermi level are averaged over about 0.1 eV.", "A label such as Pt1 counts that element's sites, in the structure's order.", "The formation energy is relative to hcp Y (ferromagnetic in r²SCAN, unlike the real metal; the moments lower that metal by about 40 meV per Y atom), fcc Pt and tetragonal In."], "structure": {"cell": {"a": 4.049, "c": 12.085}, "sites": [["Y", "1a", 0, 0, 0], ["Pt", "1c", 0.5, 0.5, 0], ["Pt", "2e", 0, 0.5, 0.5], ["Pt", "2h", 0.5, 0.5, 0.3361], ["Pt", "4i", 0, 0.5, 0.172], ["In", "2g", 0, 0, 0.3369]], "relaxed_in": "r²SCAN", "before_relaxation": {"source": "a calculated one from the Alexandria database", "space_group": "P4/mmm", "cell": {"a": 4.082, "c": 12.189}, "sites": [["Y", "1a", 0, 0, 0], ["Pt", "1c", 0.5, 0.5, 0], ["Pt", "2e", 0, 0.5, 0.5], ["Pt", "2h", 0.5, 0.5, 0.3358], ["Pt", "4i", 0, 0.5, 0.1716], ["In", "2g", 0, 0, 0.3364]]}}, "values": {"formation_energy_eV_per_atom": -0.644, "energy_above_hull_meV_per_atom": 1, "cohesive_energy_eV_per_atom": 5.65, "band_gap_eV": 0.0, "states_at_fermi_level_per_eV_per_atom": 0.73, "unenhanced_sommerfeld_coefficient_mJ_per_K2_per_mol_of_atoms": 1.71, "density_g_per_cm3": 17.39, "volume_Å3_per_atom": 16.51, "magnetic_order": "none", "formation_energy_with_spin_orbit_eV_per_atom": -0.606, "band_gap_with_spin_orbit_eV": 0.0, "states_at_fermi_level_with_spin_orbit_per_eV_per_atom": 0.7, "dimensions_of_bonding": 3, "is_polar": false, "nearest_neighbours_Å": {"Pt–In": 2.83, "Pt–Pt": 2.83, "Y–Pt": 2.86}, "neighbours": {"Y": "12 Pt (4 at 2.86 and 8 at 2.90 Å) [cuboctahedron]", "Pt1": "4 Y at 2.86 Å and 8 Pt at 2.90 Å [cuboctahedron]", "Pt2": "4 In at 2.83 Å and 8 Pt (4 at 2.83 and 4 at 2.86 Å) [cuboctahedron]", "Pt3": "8 Pt at 2.83 Å and 4 In at 2.86 Å [cuboctahedron]", "Pt4": "8 Pt (2 at 2.83, 4 at 2.86 and 2 at 2.90 Å), 2 In at 2.84 Å and 2 Y at 2.90 Å [cuboctahedron]", "In": "12 Pt (4 at 2.83, 4 at 2.84 and 4 at 2.86 Å) [cuboctahedron]"}, "shortest_distances_of_other_pairs_Å": {"In–In": 3.94}, "lowest_mixture_of_other_formulas": [{"formula": "YPt6In", "space_group": "P4/mmm", "share_of_atoms": 0.667, "formation_energy_eV_per_atom": -0.751, "structure_is_from": "Alexandria"}, {"formula": "Pt3In", "space_group": "Pm-3m", "share_of_atoms": 0.333, "formation_energy_eV_per_atom": -0.433, "structure_is_from": "the Materials Project"}], "energy_above_that_mixture_meV_per_atom": 1}, "repeats": [{"of": "relaxation and ground state", "report": ["VASP relaxed YPt₉In₂ again in r²SCAN, from our DFT code's structure but with its own starting spins, with VASP's own PAW files and energies of the elements. Our DFT code's values are in brackets.", "It has space group P4/mmm, with a = 4.050 Å (4.049 Å), c = 12.087 Å (12.085 Å), and no atom shifted by more than 0.003 Å within the cell.", "Formation energy: −0.646 eV per atom (−0.644).", "Volume: 16.52 Å³ per atom (16.51).", "Gap: 0.00 eV (0.00)."], "run_times": {"this_calculation": ["The learned potential PET-OMat, finite-difference Hessian to precondition DFT's relaxation (12 atoms): 12 s on 4 vCPUs (AMD EPYC)."]}}], "notes_on_the_results": {"notes": ["Learned potentials relaxed some other structures of this formula and put them higher, and DFT didn't calculate them. The nearest is in space group P4/mbm, and is estimated to lie about 160 meV per atom higher.", "The relaxed crystal is itself among the listed phases, one from Alexandria.", "No lower state came from starting with parallel or opposed spins."]}, "run_times": {"relaxation_and_ground_state": ["The learned potential PET-MAD, first guess at the structure, which DFT may not use (12 atoms): 13 s on 4 vCPUs (AMD EPYC).", "Our DFT code, r²SCAN single point, 14 runs (12 atoms): from 8 s (144 k-points, light settings) to 36 s (144 k-points, spin-polarised, light settings) on 4 vCPUs (AMD EPYC), summing to 4.6 min.", "Our DFT code, r²SCAN relaxation (12 atoms, 243 k-points, 5 steps): 10 s on 16 vCPUs (AMD EPYC).", "Our DFT code, r²SCAN single point with band energies (12 atoms, 256 k-points, bands at 115 k-points): 12 s on 16 vCPUs (AMD EPYC).", "Our DFT code, r²SCAN single point with density of states (12 atoms, 147 k-points, 1,176-point k-mesh for the density of states): 10 s on 16 vCPUs (AMD EPYC).", "Our DFT code, r²SCAN+SOC single point with density of states (12 atoms, 147 k-points, 1,176-point k-mesh for the density of states): 30 s on 16 vCPUs (AMD EPYC).", "Together these used 36 vCPU-minutes."]}}